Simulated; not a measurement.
{"formula": "Na2PuTe3", "space_group": "C2/m", "property": "orbital make-up of the electronic states", "method": {"name": "r²SCAN+rVV10, with Löwdin's projections of the states", "program": "our DFT code", "known_error": "In our tests on 61 crystals, our DFT code and VASP agreed within 0.05 eV on a centre and 1 point on a share nine times in ten, but another choice of orbitals often changes a share by 10 to 60% of itself, and typically moves a centre by 0.1 eV, or by 0.3 for an early metal's d and 0.7 for a metal's p."}, "notes": ["Our DFT code projects the states on free atoms' orbitals, made orthogonal by Löwdin's method, and our own script averages over energy, so counts and shares are approximate.", "A shell's centre is the mean energy of the middle 80% of its filled states, over all its element's atoms, and its marks are the means around their 10% and 90% points. Its count includes its share of the bonds, so a formally empty shell has one too.", "Energies are from the valence-band top, and states are counted down to −12 eV, or −17 for Pu 6d, Te 5s and Te 5p. A shell may have gaps between its marks, so its centre is a mean and needn't be a level. Weight in a distant band can pull a mark far out, and the centre too.", "In reality the 5f states of Pu are much changed by spin–orbit coupling and by correlation, which are left out, so their figures are only a rough guide.", "The shares of the highest filled and the lowest empty state are means over any states that are degenerate with them. Those within 0.3 eV can differ, since a flatter band nearby can outweigh that state.", "The rest of the states lies in shells that aren't named, such as most elements' outer s, or in no orbital, as between the atoms. Most metals' empty p shells aren't projected on, so their neighbours' counts and shares take in part of that weight.", "The d shell of Pu is wide enough to take in part of the neighbours' states, so its weight in the filled states can be too high.", "These states are calculated without spin–orbit coupling, which would split Te 5p, and could mix or swap the make-up of the band edges.", "The remaining notes are on the crystal's structure and ground state.", "A partly filled 5f shell has several states in r²SCAN, and a calculation can end in one that is up to 0.1 eV per atom above the lowest, with another gap and another ranking of the magnetic orders.", "The ground state's band edges weren't searched for again with spin–orbit coupling, so its gap with that may be too wide. The ground state's two gaps alone don't show whether spin–orbit coupling has inverted the bands.", "With spin–orbit coupling a gap in r²SCAN+rVV10 is usually too narrow, unless the bands are inverted, so it needn't be nearer the real one than the gap without.", "r²SCAN+rVV10 can choose the wrong magnetic order, or give one to a crystal that really has none."], "caution": "The crystal's structure or ground state is in some doubt; see the notes after the results.", "structure": {"cell": {"a": 7.706, "b": 13.56, "c": 7.748, "beta": 109.84}, "sites": [["Na", "2a", 0, 0, 0], ["Na", "2d", 0, 0.5, 0.5], ["Na", "4g", 0, 0.3402, 0], ["Pu", "4h", 0, 0.1672, 0.5], ["Te", "4i", 0.2292, 0, 0.7356], ["Te", "8j", 0.2463, 0.1753, 0.2636]], "relaxed_in": "r²SCAN+rVV10", "starting_structure": "a calculated one from the Alexandria database"}, "values": {"filled_shells": {"Pu 6d": {"electrons_per_atom": 2.4, "centre_eV": null, "lower_mark_eV": null, "upper_mark_eV": -0.9}, "Pu 5f": {"electrons_per_atom": 5.2, "centre_eV": -1.25, "lower_mark_eV": -1.8, "upper_mark_eV": -0.3}, "Te 5s": {"electrons_per_atom": 1.7, "centre_eV": -9.85, "lower_mark_eV": -10.3, "upper_mark_eV": -9.0}, "Te 5p": {"electrons_per_atom": 4.6, "centre_eV": -1.38, "lower_mark_eV": -2.6, "upper_mark_eV": -0.3}}, "shares_within_0.3_eV_of_the_valence_band_top_percent": {"Te 5p": 61, "Pu 5f": 35, "Pu 6d": 2, "the rest": 2}, "shares_within_0.3_eV_of_the_conduction_band_bottom_percent": {"Pu 5f": 83, "Te 5p": 13, "Pu 6d": 2, "the rest": 1}, "shares_of_the_highest_filled_state_percent": {"Te 5p": 58, "Pu 5f": 40, "Pu 6d": 1, "the rest": 1}, "shares_of_the_lowest_empty_state_percent": {"Pu 5f": 96, "Te 5p": 3}}, "ground_state": {"method": "r²SCAN+rVV10", "program": "our DFT code", "energy_above_hull_meV_per_atom": 32, "magnetic_order": "antiferromagnetic"}, "notes_on_the_results": {"notes": ["Part of Pu 6d lies far down, among the s bands, which pull its lower mark down to −9.9 eV, and can pull its centre too, which comes out at −3.06 eV, so neither is given as a value.", "The remaining notes are on the crystal's structure and ground state.", "The ground state's moments on plutonium are the spins alone, without the orbital moments that spin–orbit coupling brings. The real moments on plutonium, and their order, may be quite different, or they may vanish.", "In r²SCAN+rVV10, a gap as narrow as this crystal's is often half the real one, or less."]}, "run_times": {"this_property": ["Our DFT code, r²SCAN+rVV10 single point with density of states (24 atoms, 75 k-points, 324-point k-mesh for the density of states, spin-polarised): 9.4 min on 16 vCPUs (Intel Xeon)."]}}